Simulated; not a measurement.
{"formula": "Ba2AgCo3F12", "space_group": "C2/m", "property": "effective masses", "method": {"name": "r²SCAN+U without spin–orbit coupling or phonons, as the bare bands' conductivity masses, averaged over each edge's carriers at 300 K", "program": "The DFT code and BoltzTraP2 26.3.1"}, "notes": ["A carrier's mass is the harmonic mean over directions.", "The distance to the next band is the least at one k-point, among the states within 0.1 eV of the edge.", "A density-of-states mass is that of one band with both spins which would hold as many carriers.", "The moments are held in their order, which a real crystal may have lost at 300 K. Another order, even of nearly the same energy, can halve or double a heavy mass.", "Values are capped at 50 mₑ. A heavier mass is only rough, and the interpolation's noise can make it far too light.", "These masses can depend strongly on the U, and with the same U two codes differed by a quarter in one of our tests. Real carriers in such a crystal may hop as small polarons, which are left out.", "Coordinates of k are in the reciprocal axes of the conventional cell.", "The remaining notes are on the crystal's structure and ground state.", "In our tests on five chlorides and bromides, the gap in r²SCAN with a U was up to 1.5 eV too narrow. We have tested no fluoride, whose gap may be several eV too narrow.", "r²SCAN+U can choose the wrong magnetic order, or give one to a crystal that really has none.", "With a U, an order of the d orbitals can distort a crystal far more than it really does."], "caution": "Some of these results are doubtful; see the notes after them.", "structure": {"cell": {"a": 12.172, "b": 7.33, "c": 6.726, "beta": 122.23}, "sites": [["Ag", "2a", 0, 0, 0], ["Ba", "4i", 0.3675, 0, 0.1563], ["Co", "2c", 0, 0, 0.5], ["Co", "4f", 0.25, 0.25, 0.5], ["F", "4i", 0.1578, 0, 0.7674], ["F", "4i", 0.3325, 0, 0.5492], ["F", "8j", 0.0534, 0.1959, 0.3715], ["F", "8j", 0.1883, 0.2183, 0.1546]], "relaxed_in": "r²SCAN+U (U = 2.3 eV on Co)", "starting_structure": "a calculated one from the Alexandria database"}, "values": {"electron_mass_mₑ": "over 50", "electron_masses_by_direction_mₑ": {"at 3° from a": "over 50", "along b": "over 50", "at 3° from the normal to the ab plane": "over 50"}, "electron_density_of_states_mass_mₑ": 19, "effective_density_of_conduction_states_at_300_K_per_cm3": 2e+21, "conduction_bottom_at": "zone-boundary point k = (1, 0, −0.5)", "distance_to_the_next_conduction_band_of_its_spin_eV": 0.08, "distance_to_the_conduction_bottom_of_the_other_spin_eV": 2.78, "hole_mass_mₑ": 35, "hole_masses_by_direction_mₑ": {"at 24° from the normal to the ab plane": 17, "along b": 39, "at 4° from [10−1]": "over 50"}, "hole_density_of_states_mass_mₑ": 18, "effective_density_of_valence_states_at_300_K_per_cm3": 1.9e+21, "valence_top_at": "Γ", "distance_to_the_next_valence_band_of_its_spin_eV": 0.08, "distance_to_the_valence_top_of_the_other_spin_eV": 0.02}, "ground_state": {"method": "r²SCAN+U", "program": "dft", "energy_above_hull_meV_per_atom": 51, "magnetic_order": "ferrimagnetic", "kind_of_order_is_decided_in_this_method": false}, "notes_on_the_results": {"notes": ["Electrons, whose edge lies at the zone-boundary point k = (1, 0, −0.5): 68 mₑ at 3° from a, 82 along b and 950 at 3° from the normal to the ab plane, with a harmonic mean of 110. Their density-of-states mass, that of one band with both spins which would hold as many carriers as all their valleys do, is 18.6 mₑ. At the edge's own wavevector, the next band of its spin lies 0.13 eV higher. Among the states within 0.1 eV of the edge, that vertical distance falls to about 0.08 eV. The other spin's edge lies about 2.78 eV higher.", "Holes, whose edge lies at Γ: 16.7 mₑ at 24° from the normal to the ab plane, 39.3 along b and 1800 at 4° from [10−1], with a harmonic mean of 34.9. Their density-of-states mass, that of one band with both spins which would hold as many carriers as all their valleys do, is 17.6 mₑ. At the edge's own wavevector, the next band of its spin lies 0.17 eV lower. Among the states within 0.1 eV of the edge, that vertical distance falls to about 0.08 eV. The other spin's edge lies about 0.02 eV lower.", "HSE06 puts the valence top at zone-boundary point k = (1, 0, 0), so the holes' masses may differ from these.", "The gap of these bands, 0.89 eV, is well under HSE06's, 2.12, but HSE06 can overstate the gaps of such compounds, so either may be the nearer.", "The remaining notes are on the crystal's structure and ground state.", "The crystal's relaxation moved far from the starting structure.", "The crystal's relaxation began in space group R-3m with 18 atoms in the primitive cell, and didn't keep that symmetry.", "The magnetic order is undecided, since the lowest states are too close to rank with confidence."], "on_the_method": {"known_error": "We have no test on magnets or on bands as narrow as its electrons' and holes', whose masses depend strongly on the functional and the U, and whose real carriers often hop as small polarons."}}, "run_times": {"this_property": ["r²SCAN+U single point with band energies, 4 runs (18 atoms, 162 k-points, spin-polarised): from 26 s (bands at 59 k-points) to 57 s (bands at 320 k-points) on 16 vCPUs (AMD EPYC), summing to 3.0 min.", "BoltzTraP2, band interpolation and Boltzmann transport (18 atoms, 11 bands, 142 irreducible k-points): 5 s on 4 vCPUs (Intel Xeon).", "Together these used 49 vCPU-minutes."]}}